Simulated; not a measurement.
{"formula": "HgSn2Bi2", "space_group": "C2/m", "property": "band gap", "method": {"name": "HSE06, without phonons or spin–orbit coupling, but for the values that name the coupling", "program": "dft", "known_error": "In our tests HSE06 closed several narrow gaps, of up to 0.3 eV, and an optical one of 0.75 eV. A zero can also be false where the real crystal has a lower symmetry."}, "structure": {"cell": {"a": 12.096, "b": 5.319, "c": 4.7, "beta": 108.07}, "sites": [["Hg", "2a", 0, 0, 0], ["Sn", "4i", 0.4099, 0, 0.1822], ["Bi", "4i", 0.1963, 0, 0.6193]], "relaxed_in": "r²SCAN+rVV10", "starting_structure": "a calculated one from the Alexandria database"}, "values": {"band_gap_eV": 0.0, "band_gap_with_spin_orbit_eV": 0.0}, "ground_state": {"method": "r²SCAN+rVV10", "program": "dft", "energy_above_hull_meV_per_atom": 85, "band_gap_eV": 0.0, "band_gap_with_spin_orbit_eV": 0.0, "magnetic_order": "none"}, "notes_on_the_results": {"notes": ["When HSE06 is made self-consistent with spin–orbit coupling, there is still no gap.", "The remaining notes are on the crystal's structure and ground state.", "The crystal's relaxation began in space group P-1 with 5 atoms in the primitive cell, and ended within 0.03 Å of the higher symmetry of space group C2/m."]}, "run_times": {"this_property": ["HSE06 single point with band energies (5 atoms, 120 k-points, bands at 12 k-points): 26 s on 16 vCPUs (AMD EPYC).", "r²SCAN+SOC single point with band energies (5 atoms, 200 k-points, with a search for the band edges over many further k-points): 24 s on 16 vCPUs (AMD EPYC).", "HSE06+SOC single point with band energies (5 atoms, 120 k-points, bands at 3 k-points): 3.0 min on 16 vCPUs (AMD EPYC).", "r²SCAN single point (5 atoms, 80 k-points): 8 s on 4 vCPUs (AMD EPYC).", "r²SCAN single point (5 atoms, 720 k-points): 14 s on 16 vCPUs (AMD EPYC).", "r²SCAN single point with band energies (5 atoms, 336 k-points, bands at 804 k-points): 18 s on 16 vCPUs (AMD EPYC).", "Together these used 71 vCPU-minutes."]}}